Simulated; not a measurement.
{"formula": "CsLaSnBr6", "space_group": "P312", "property": "relaxed structure and formation energy", "method": {"name": "r²SCAN+rVV10", "program": "dft"}, "notes": ["A learned potential took the relaxation's first steps, and DFT finished it. No distortion of lower symmetry was looked for, except any that an order of spins or orbitals brings, so the crystal may be unstable against one.", "The values with spin–orbit coupling rest on a further run, with no atom moved. All the others leave it out.", "The hull is built from a list of measured and predicted phases of these elements, in the same method. Most of those were relaxed by a learned potential and then loosely by DFT, which in a few left the potential's cell as it was.", "Our list of phases has no other structure of this formula, so none was compared.", "The gap of a halide in r²SCAN+rVV10 is typically 25 to 35% too narrow, by our tests.", "With spin–orbit coupling a gap in r²SCAN+rVV10 is usually too narrow, so it needn't be nearer the real one than the gap without."], "structure": {"cell": {"a": 7.765, "c": 7.274}, "sites": [["Cs", "1a", 0, 0, 0], ["La", "1d", "1/3", "2/3", 0.5], ["Sn", "1f", "2/3", "1/3", 0.5], ["Br", "6l", 0.0022, 0.3876, 0.2641]], "relaxed_in": "r²SCAN+rVV10", "before_relaxation": {"source": "a calculated one from the Alexandria database", "space_group": "P312", "cell": {"a": 7.821, "c": 7.904}, "sites": [["Cs", "1a", 0, 0, 0], ["La", "1d", "1/3", "2/3", 0.5], ["Sn", "1f", "2/3", "1/3", 0.5], ["Br", "6l", 0.0045, 0.3789, 0.2855]]}}, "values": {"formation_energy_eV_per_atom": -1.705, "energy_above_hull_meV_per_atom": 80, "cohesive_energy_eV_per_atom": 3.63, "band_gap_eV": 3.36, "gap_is_direct": true, "least_direct_gap_eV": 3.36, "density_g_per_cm3": 3.8, "volume_Å3_per_atom": 42.21, "magnetic_order": "none", "formation_energy_with_spin_orbit_eV_per_atom": -1.7, "band_gap_with_spin_orbit_eV": 3.25, "least_direct_gap_with_spin_orbit_eV": 3.25, "dimensions_of_bonding": 3, "is_polar": false, "nearest_neighbours_Å": {"La–Br": 2.95, "Sn–Br": 2.97, "Cs–Br": 3.56}, "neighbours": {"Cs": "6 Br at 3.56 Å [CsBr₆ octahedron, angles 86 to 94°]", "La": "6 Br at 2.95 Å [LaBr₆ octahedron, angles 82 to 101°]", "Sn": "6 Br at 2.97 Å [SnBr₆ octahedron, angles 81 to 101°]", "Br": "1 La at 2.95 Å, 1 Sn at 2.97 Å and 1 Cs at 3.56 Å"}, "lowest_mixture_of_other_formulas": [{"formula": "CsSn2Br5", "space_group": "I4/mcm", "share_of_atoms": 0.444, "formation_energy_eV_per_atom": -1.18, "structure_is_from": "the Materials Project"}, {"formula": "LaBr3", "space_group": "P6_3/m", "share_of_atoms": 0.333, "formation_energy_eV_per_atom": -2.301, "structure_is_from": "the Materials Project"}, {"formula": "Cs2LaBr5", "space_group": "Pnma", "share_of_atoms": 0.222, "formation_energy_eV_per_atom": -2.219, "structure_is_from": "the Materials Project"}], "energy_above_that_mixture_meV_per_atom": 80}, "notes_on_the_results": {"notes": ["Through its 6 Br, La shares edges with 3 Sn. Through its 6 Br, Sn shares edges with 3 La. That count leaves out Cs.", "The formation energy is relative to bcc Cs, double hcp La, grey Sn and solid Br₂.", "No moments survive from a start with parallel spins.", "The band gap is direct, at a point near k = (0.67, −0.33, 0.27). Here k is in the reciprocal axes of the conventional cell."], "on_the_method": {"known_error": "On compounds with a large volume per atom in our tests, it missed measured formation enthalpies by 0.06 eV per atom and volumes by 1.7% on average. Its competing phases and elements may have used any of our builds. Put on one zero, their energies agreed within 0.13 meV per atom in nine of ten, but about one magnetic run in fifty ended in another state."}}, "run_times": {"relaxation_and_ground_state": ["The learned potential PET-MAD, first guess at the structure, which DFT may not use (9 atoms): 11 s on 4 vCPUs (AMD EPYC).", "r²SCAN+rVV10 single point, 2 runs (9 atoms, 3×3×3 k-mesh): 4 s and 7 s (spin-polarised) on 4 vCPUs (AMD EPYC).", "r²SCAN+rVV10 relaxation, 2 runs (9 atoms): 8 s (36 k-points, 2 steps) and 14 s (3×3×3 k-mesh, 8 steps) on 4 vCPUs (AMD EPYC).", "r²SCAN+rVV10 relaxation (9 atoms, 5×5×5 k-mesh, 2 steps): 4 s on 16 vCPUs (AMD EPYC).", "r²SCAN+rVV10 single point with band energies, 3 runs (9 atoms, 36 k-points): from 8 s (bands at 18 k-points) to 11 s (bands at 40 k-points) on 4 vCPUs (AMD EPYC), summing to 29 s.", "r²SCAN+rVV10+SOC single point with band energies, 2 runs (9 atoms, 3×3×3 k-mesh): 6 s (bands at 13 k-points) and 7 s (with a search for the band edges over many further k-points) on 16 vCPUs (AMD EPYC).", "Together these used 9.4 vCPU-minutes."]}}